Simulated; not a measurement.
{"formula": "BaPr2Sc2O7", "space_group": "P4_2/mnm", "property": "point defect", "of": {"defect": "O vacancy", "site": ["O", "8j", 0.3087, 0.3087, 0.2918]}, "method": {"name": "DD-RSH-CAM supercell at one k-point, with the atoms held where r²SCAN left them after a search in PBEsol, and corrected for its size", "program": "VASP 6.6.1, with our DFT code for the band gap and the permittivities, and pydefect 0.10.1 for the correction", "known_error": "Seven anion vacancies' levels were 0.2 eV from measured ones on average."}, "notes": ["In our tests on nine oxides of Zn, Cd or main-group metals, DD-RSH-CAM's gap was always wider than the measured one, by 0.7 eV on average. So this gap may be too wide, and levels may lie nearer one edge or both than is given.", "The remaining notes are on the crystal's structure and ground state.", "Pr is calculated as trivalent, with its 4f electrons held in the core, so their moment and levels are left out. Its PAW file is pslibrary's, regenerated with an added f projector that was set by agreement with VASP.", "Pr's filled 4f level can really lie above the anions' bands, and narrow the gap greatly.", "The gap in r²SCAN is usually too narrow, unless a real 4f level lies inside it."], "caution": "Some of these results are doubtful; see the notes after them.", "values": {"host_band_gap_eV": 6.4, "stable_charges": [2, 1, 0], "further_charges_may_be_stable": true, "transition_levels": [{"charges": "+2/+1", "above_valence_band_eV": 3.85, "below_conduction_band_eV": 2.55}, {"charges": "+1/0", "above_valence_band_eV": 4.77, "below_conduction_band_eV": 1.63}]}, "structure": {"cell": {"a": 5.812, "c": 20.51}, "sites": [["Ba", "4f", 0.2408, 0.2408, 0], ["Pr", "8j", 0.2278, 0.2278, 0.1836], ["Sc", "8j", 0.2436, 0.2436, 0.3996], ["O", "4e", 0, 0, 0.0939], ["O", "4e", 0, 0, 0.3736], ["O", "4g", 0.283, 0.717, 0], ["O", "8h", 0, 0.5, 0.1116], ["O", "8j", 0.3087, 0.3087, 0.2918]], "relaxed_in": "r²SCAN", "starting_structure": "a calculated one from the Materials Project"}, "ground_state": {"method": "r²SCAN", "program": "our DFT code", "energy_above_hull_meV_per_atom": 0, "magnetic_order_without_4f_moments": "none"}, "notes_on_the_results": {"notes": ["Charges from +2 to 0 were calculated, in a supercell of 192 atoms whose images lie 11.6 Å apart. There, at one mean-value k-point, away from Γ, VASP relaxed eight defect structures with PBEsol, and then, with r²SCAN, the best at each charge that the defect held. A relaxation stops, often at its first step in the second functional, once it is predicted to gain under 4 meV more in the first or 8 meV in the second, and that gain is counted. One that runs out of steps may have up to 50 meV left. The size correction (after Kumagai and Oba) uses a static permittivity of 21. Of three sites it is on the one that is lowest at a charge of +2, by 0.22 and 0.57 eV in PBEsol. Its other charges were started only there, and on another site its levels may differ. Of the five sites that O has, only three were calculated.", "VASP then ran DD-RSH-CAM on three of the defect's structures and on the perfect cell, with the atoms held. Those are the states that were stable in r²SCAN or might become so, and the hybrid hasn't tested any other charge. The valence-band top is the perfect cell's highest level, moved by r²SCAN's step from its k-point to the true top, and the gap of 6.4 eV is DD-RSH-CAM's by our DFT code. The 4f electrons of Pr are held in the core, so any band edge, level or trapping that they would bring is left out. DD-RSH-CAM's share of exact exchange falls from 100% at short range to 23% at long range, which is the inverse of the crystal's electronic permittivity, and is half way between at 0.3 Å.", "As the Fermi level rises through the gap, the defect's charge goes from +2 to +1, then 0. (+2/+1) lies 3.85 eV above the valence-band top and 2.55 eV below the conduction-band bottom. (+1/0) lies 4.77 eV above the valence-band top and 1.63 eV below the conduction-band bottom. No negative state was found to be stable in the gap.", "Counting from the valence-band top, the study from r²SCAN's energies, in HSE06's gap of 5.2 eV, has (+2/+1) at 3.06 eV; (+1/0) at 3.97 eV. That puts (+2/+1) 2.12 eV and (+1/0) 1.20 eV below HSE06's conduction-band bottom.", "At a charge of +2, its nearest Sc (at first 2.27 Å away) moves about 0.1 Å outwards, and its 3 nearest Pr (at first 2.32 to 2.50 Å away) move about 0.2 Å outwards. At a charge of +1, with one unpaired electron and 58% of the atoms' spin on three Pr, its nearest Sc (at first 2.27 Å away) moves about 0.1 Å outwards, and its 3 nearest Pr (at first 2.32 to 2.50 Å away) move about 0.1 Å outwards. At a charge of 0, its nearest Sc (at first 2.27 Å away) moves about 0.05 Å outwards, and its 3 nearest Pr (at first 2.32 to 2.50 Å away) move about 0.05 Å outwards.", "At a charge of +2, DD-RSH-CAM leaves a force of 1.8 eV/Å, net of any in the perfect cell, on an atom, so that state might gain up to some tenths of an eV by relaxing.", "No run was made at a negative charge, since the search stops where PBEsol shows no level of the defect's own for more electrons, so such a state isn't ruled out."]}, "run_times": {"this_property": ["Our DFT code, r²SCAN DFPT permittivity and Born charges with their ground state (48 atoms, 16 k-points, 16-point k-mesh for the field's response in a reduced basis): 8.1 min on 16 vCPUs (Intel Xeon).", "Our DFT code, RPA@r²SCAN dielectric matrix at one q-point with its ground state (48 atoms, 2 k-points, 2,890 empty bands, 100 eV screening cutoff): 4.2 min on 16 vCPUs (Intel Xeon).", "Our DFT code, DD-RSH-CAM single point (48 atoms, 16 k-points): 4.9 min on 32 vCPUs (Intel Xeon).", "Our DFT code, DD-RSH-CAM's screened stand-in single point with band energies (48 atoms, 16 k-points, bands at 1 k-point): 7.3 min on 32 vCPUs (Intel Xeon).", "Our DFT code, r²SCAN single point (48 atoms, 16 k-points): 26 s on 4 vCPUs (AMD EPYC).", "Our DFT code, HSE06 single point with band energies (48 atoms, 16 k-points, bands at 1 k-point): 3.0 min on 32 vCPUs (Intel Xeon).", "Our DFT code, r²SCAN single point with band energies (48 atoms, 36 k-points, bands at 4 k-points): 16 s on 16 vCPUs (AMD EPYC).", "Our DFT code, r²SCAN DFPT Γ-point phonons, permittivity and Born charges with their ground state (48 atoms, 16 k-points, 16-point k-mesh for the field's response in a reduced basis): 40 min on 16 vCPUs (AMD EPYC).", "pydefect, finite-size charge corrections, 10 runs: 3 to 4 s each on 4 vCPUs, summing to 36 s.", "Its runs, timed or not, include those on the perfect crystal, and the semilocal search for the defect's structures."]}}